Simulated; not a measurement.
{"formula": "YScO2Te", "space_group": "P2_1/m", "property": "shifts of the vibrations at Γ with pressure", "method": {"name": "harmonic modes at Γ, from force constants by perturbation theory in r²SCAN, in cells with 2% less and more volume, with the shape and atoms relaxed", "program": "The DFT code, with our own scripts for the modes and their slopes", "known_error": "In our tests on 14 insulators without moments, half of 62 measured slopes, all under 10 cm⁻¹ per GPa, were met within 0.4, and nine in ten within 1.1."}, "notes": ["A Grüneisen parameter is −d ln ν/d ln V, and a slope is that times the frequency over the bulk modulus, both at zero pressure and 0 K.", "In our tests, two codes' Grüneisen parameters differed by up to 0.15 for lines above 170 cm⁻¹, and mostly by up to 0.4 for those from 90 to 150, and none under 90 was compared. For a line near 90 cm⁻¹ that pressure softens fast, they were −5.9 and −4.4.", "Polar modes are taken at their transverse frequencies.", "The cell's angles change too, so the axes' changes needn't add up to the volume's.", "The values leave out spin–orbit coupling.", "The remaining notes are on the crystal's structure and ground state.", "The gap in r²SCAN is typically 20 to 30% too narrow, by our tests."], "values": {"highest_mode_slope_cm-1_per_GPa": 3.7, "highest_mode_gruneisen_parameter": 0.6, "least_gruneisen_parameter_of_modes_from_50_cm-1": 0.6, "modes": [{"frequency_cm-1": 69, "symmetry": "Bg", "allowed_in": "Raman", "gruneisen_parameter": 1.6, "slope_cm-1_per_GPa": 1.2, "kinetic_energy_and_motion": "Te 99%"}, {"frequency_cm-1": 72, "symmetry": "Au", "allowed_in": "infrared", "gruneisen_parameter": 2.3, "slope_cm-1_per_GPa": 1.9, "kinetic_energy_and_motion": "Te 56%, Y 17%, Sc 17%"}, {"frequency_cm-1": 92, "symmetry": "Bu", "allowed_in": "infrared", "gruneisen_parameter": 4.3, "slope_cm-1_per_GPa": 4.4, "kinetic_energy_and_motion": "Te 50%, Sc 27%"}, {"frequency_cm-1": 93, "symmetry": "Ag", "allowed_in": "Raman", "gruneisen_parameter": 1.1, "slope_cm-1_per_GPa": 1.1, "kinetic_energy_and_motion": "Te 73%, Y 17%"}, {"frequency_cm-1": 112, "symmetry": "Ag", "allowed_in": "Raman", "gruneisen_parameter": 2.0, "slope_cm-1_per_GPa": 2.5, "kinetic_energy_and_motion": "Te 81%"}, {"frequency_cm-1": 141, "symmetry": "Bu", "allowed_in": "infrared", "gruneisen_parameter": 1.8, "slope_cm-1_per_GPa": 2.8, "kinetic_energy_and_motion": "Y 62%, Te 22%"}, {"frequency_cm-1": 146, "symmetry": "Ag", "allowed_in": "Raman", "gruneisen_parameter": 1.7, "slope_cm-1_per_GPa": 2.8, "kinetic_energy_and_motion": "Y 54%, Te 39%"}, {"frequency_cm-1": 157, "symmetry": "Bg", "allowed_in": "Raman", "gruneisen_parameter": 0.8, "slope_cm-1_per_GPa": 1.4, "kinetic_energy_and_motion": "Y 79%, Sc 16%"}, {"frequency_cm-1": 160, "symmetry": "Au", "allowed_in": "infrared", "gruneisen_parameter": 1.1, "slope_cm-1_per_GPa": 1.9, "kinetic_energy_and_motion": "Sc 54%, Y 42%"}, {"frequency_cm-1": 163, "symmetry": "Bu", "allowed_in": "infrared", "gruneisen_parameter": 1.9, "slope_cm-1_per_GPa": 3.5, "kinetic_energy_and_motion": "Sc 40%, Te 39%"}, {"frequency_cm-1": 193, "symmetry": "Bg", "allowed_in": "Raman", "gruneisen_parameter": 1.47, "slope_cm-1_per_GPa": 3.2, "kinetic_energy_and_motion": "Sc 83%, Y 16%"}, {"frequency_cm-1": 194, "symmetry": "Ag", "allowed_in": "Raman", "gruneisen_parameter": 1.23, "slope_cm-1_per_GPa": 2.7, "kinetic_energy_and_motion": "Y 71%, Sc 22%"}, {"frequency_cm-1": 267, "symmetry": "Ag", "allowed_in": "Raman", "gruneisen_parameter": 0.94, "slope_cm-1_per_GPa": 2.8, "kinetic_energy_and_motion": "Sc 48%, Y 28%, O 24%"}, {"frequency_cm-1": 269, "symmetry": "Bu", "allowed_in": "infrared", "gruneisen_parameter": 1.34, "slope_cm-1_per_GPa": 4.1, "kinetic_energy_and_motion": "Y 39%, O 36%, Sc 25%"}, {"frequency_cm-1": 308, "symmetry": "Ag", "allowed_in": "Raman", "gruneisen_parameter": 1.09, "slope_cm-1_per_GPa": 3.8, "kinetic_energy_and_motion": "Sc 58%, O 29%"}, {"frequency_cm-1": 329, "symmetry": "Ag", "allowed_in": "Raman", "gruneisen_parameter": 0.68, "slope_cm-1_per_GPa": 2.5, "kinetic_energy_and_motion": "O 58%, Sc 38%"}, {"frequency_cm-1": 342, "symmetry": "Au", "allowed_in": "infrared", "gruneisen_parameter": 2.26, "slope_cm-1_per_GPa": 8.7, "kinetic_energy_and_motion": "O 81%; stretches Sc–O"}, {"frequency_cm-1": 366, "symmetry": "Bu", "allowed_in": "infrared", "gruneisen_parameter": 0.75, "slope_cm-1_per_GPa": 3.1, "kinetic_energy_and_motion": "O 70%, Sc 24%"}, {"frequency_cm-1": 379, "symmetry": "Ag", "allowed_in": "Raman", "gruneisen_parameter": 0.99, "slope_cm-1_per_GPa": 4.2, "kinetic_energy_and_motion": "O 89%"}, {"frequency_cm-1": 418, "symmetry": "Bu", "allowed_in": "infrared", "gruneisen_parameter": 0.94, "slope_cm-1_per_GPa": 4.4, "kinetic_energy_and_motion": "O 87%; stretches Sc–O"}, {"frequency_cm-1": 456, "symmetry": "Bu", "allowed_in": "infrared", "gruneisen_parameter": 0.93, "slope_cm-1_per_GPa": 4.8, "kinetic_energy_and_motion": "O 74%, Sc 23%; stretches Sc–O"}, {"frequency_cm-1": 459, "symmetry": "Bg", "allowed_in": "Raman", "gruneisen_parameter": 1.48, "slope_cm-1_per_GPa": 7.7, "kinetic_energy_and_motion": "O 97%; stretches Sc–O"}, {"frequency_cm-1": 464, "symmetry": "Au", "allowed_in": "infrared", "gruneisen_parameter": 1.47, "slope_cm-1_per_GPa": 7.7, "kinetic_energy_and_motion": "O 96%"}, {"frequency_cm-1": 516, "symmetry": "Ag", "allowed_in": "Raman", "gruneisen_parameter": 0.85, "slope_cm-1_per_GPa": 4.9, "kinetic_energy_and_motion": "O 99%; stretches Sc–O"}, {"frequency_cm-1": 533, "symmetry": "Ag", "allowed_in": "Raman", "gruneisen_parameter": 0.78, "slope_cm-1_per_GPa": 4.7, "kinetic_energy_and_motion": "O 91%; stretches Sc–O"}, {"frequency_cm-1": 534, "symmetry": "Bg", "allowed_in": "Raman", "gruneisen_parameter": 1.19, "slope_cm-1_per_GPa": 7.2, "kinetic_energy_and_motion": "O 99%; stretches Sc–O"}, {"frequency_cm-1": 546, "symmetry": "Bu", "allowed_in": "infrared", "gruneisen_parameter": 0.6, "slope_cm-1_per_GPa": 3.7, "kinetic_energy_and_motion": "O 90%; stretches Sc–O"}], "bulk_modulus_GPa": 89, "percent_change_of_axes_for_1_percent_of_volume": {"a": 0.46, "b": 0.33, "c": 0.28}}, "structure": {"cell": {"a": 6.634, "b": 3.987, "c": 7.454, "beta": 108.28}, "sites": [["Y", "2e", 0.177, 0.25, 0.4276], ["Sc", "2e", 0.1423, 0.25, 0.9147], ["O", "2e", 0.982, 0.25, 0.6309], ["O", "2e", 0.9812, 0.25, 0.1092], ["Te", "2e", 0.5409, 0.25, 0.2455]], "relaxed_in": "r²SCAN", "starting_structure": "a calculated one from the Alexandria database"}, "ground_state": {"method": "r²SCAN", "program": "dft", "energy_above_hull_meV_per_atom": 4, "magnetic_order": "none"}, "notes_on_the_results": {"notes": ["A separate calculation of its harmonic spectrum, by frozen waves, found no imaginary mode at its own wavevectors."]}, "run_times": {"this_property": ["r²SCAN relaxation in a fixed cell, 7 runs (10 atoms, 210 k-points): from 11 s (3 steps) to 20 s (5 steps) on 16 vCPUs (AMD EPYC), summing to 1.8 min.", "r²SCAN DFPT Γ-point phonons with their ground state, 3 runs (10 atoms, 80 k-points): 12 to 13 s each on 16 vCPUs (AMD EPYC), summing to 37 s.", "Together these used 39 vCPU-minutes."]}}